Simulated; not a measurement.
{"formula": "MnAs", "space_group": "P6_3/mmc", "property": "a structure, formation energy and energy above competing phases from up to four learned potentials", "method": {"name": "a look by learned potentials, starting from the crystal as relaxed in r²SCAN", "program": "UPET 0.3.1; MACE 0.3.16; ASE 3.30", "run_in": "the learned potential PET-OMATPES", "as_run": ["Learned potentials relaxed the crystal again, with its symmetry kept, so the structure and all values here come from their relaxations and not from DFT's. They give no moments and no gap. This is PET-OMATPES's structure."], "in_general": "Up to four learned potentials, and not DFT, relax the crystal, its elements and its likeliest competing phases: PET-MAD 1.6 and PET-OMATPES, which learned r²SCAN, and PET-OMat and MACE-MPA-0, which learned PBE. The first that suits it gives the values. None has dispersion or tells magnetic orders apart. For nine in ten dense, nonmagnetic crystals, volume was within 1% of r²SCAN's, and energy above competing phases within 25 meV per atom. ASE relaxes each structure, and our own scripts compare their energies. A gas is taken as a solid, with a fixed correction to r²SCAN's gas in the potentials that learned that functional.", "caveats": ["In our tests against r²SCAN, PET-OMATPES's formation energies were typically 0.05 eV too low for each Mn (with a scatter of 0.07).", "It is sometimes given in P6₃mc, a subgroup of this structure's P6₃/mmc."]}, "notes": ["potential | learned from | space group | volume (Å³ per atom) | formation energy (eV per atom) | height above the lowest mixture (meV per atom)", "In our tests against r²SCAN, PET-OMATPES's formation energies were typically 0.05 eV too low for each Mn (with a scatter of 0.07).", "Fixed settings of the potentials' relaxations of a crystal and its competing phases, unless a run says otherwise: BFGS moves the atoms and the cell together, in steps of up to 0.15 Å, until the forces are under 0.003 eV/Å or ten energies in a row lie within 0.04 meV per atom. It stops after 300 steps, or fewer in a cell of over 20 atoms, and has then settled only if its energy moved by under 2 meV per atom in the last fifth of those steps."], "caution": "Some of these results are doubtful; see the notes after them.", "structure": {"cell": {"a": 3.748, "c": 5.707}, "sites": [["Mn", "2a", 0, 0, 0], ["As", "2c", "1/3", "2/3", 0.25]], "relaxed_in": "r²SCAN", "starting_structure": "a measured one from the Crystallography Open Database"}, "values": {"volume_in_a_learned_potential_at_its_own_relaxed_structure_in_Å³_per_atom": 17.37, "formation_energy_in_a_learned_potential_at_its_own_relaxed_structures_in_eV_per_atom": -0.525, "energy_above_competing_phases_in_a_learned_potential_at_its_own_relaxed_structures_in_meV_per_atom": -95}, "notes_on_the_results": {"notes": ["Learned potentials relaxed the crystal again, with its symmetry kept, so the structure and all values here come from their relaxations and not from DFT's. They give no moments and no gap. This is PET-OMATPES's structure.", "Relaxed MnAs: space group P6_3/mmc, 4 atoms in the primitive cell, 17.37 Å³ per atom, 6.21 g/cm³", "{\"group\": \"P6_3/mmc\", \"cell\": {\"a\": 3.754, \"c\": 5.693}, \"sites\": [[\"Mn\", \"2a\", 0, 0, 0], [\"As\", \"2c\", \"1/3\", \"2/3\", 0.25]]}", "Neighbours: Mn has 6 As at 2.59 Å and 2 Mn at 2.85 Å [MnAs₆ octahedron]. As has 6 Mn at 2.59 Å.", "PET-OMATPES | r²SCAN | P6_3/mmc | 17.37 | −0.525 | −95", "PET-OMat | PBE | P6_3/mmc | 15.99 | −0.208 | −30", "MACE-MPA-0 | PBE | P6_3/mmc | 16.49 | −0.238 | −49", "Each potential's energies are on its own scale. It relaxed the elements too, and the listed phases that were likeliest to compete: 10 compounds of other formulas. In PET-OMATPES the energy above these competing phases is −95 meV per atom, which is the height above the mixture.", "PET-MAD is left out, since it learned from calculations without spin. Given the above, the following numbers count as no result, and can be far off. PET-MAD gave a volume of 14.02 Å³ per atom, a formation energy of −0.071 eV per atom and a height of 102 meV per atom above the lowest mixture.", "In PET-OMATPES and MACE-MPA-0, the lowest mixture is 75% Mn₅As₄ (from the Materials Project, space group Cmc2_1) and 25% MnAs₂ (structure by analogy, space group Pnnm), by atoms. In PET-OMat, it is 58% Mn₄As₃ (from the Materials Project, space group C2/m) and 42% Mn₂As₃ (structure by analogy, space group C2/m), by atoms. In PET-MAD, it is 83% Mn₂As₃ (structure by analogy, space group C2/m) and 17% elemental Mn (space group I-43m), by atoms.", "Relaxing the crystal took 9 steps in PET-OMATPES (from PET-OMat's result), 11 steps in PET-OMat and 5 steps in MACE-MPA-0."]}, "run_times": {"this_calculation": ["The learned potentials MACE-MPA-0, PET-MAD, PET-OMat and PET-OMATPES, relaxation in each, 17 runs: from 20 s (4 atoms) to 70 s (24 atoms) on 4 vCPUs, summing to 10 min."]}}